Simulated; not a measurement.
{"defect": "a vacancy of N", "place": "5.9 Å into the Al₀.₂₅Ga₀.₇₅N from interface 2, the N face, (000-1), of Al₀.₂₅Ga₀.₇₅N under Si₃N₄", "stack": "Si₃N₄ on the polar faces of Al₀.₂₅Ga₀.₇₅N", "series": ["the vacancy at site 63 in a stack of Si₃N₄ on the polar faces of Al₀.₂₅Ga₀.₇₅N, and in stacks of the same bonding, by the channel's share of Al", "the N vacancy in a stack of Si₃N₄ on the polar faces of Al₀.₂₅Ga₀.₇₅N, by its depth at interface 1, the metal face, (0001), of Al₀.₂₅Ga₀.₇₅N under Si₃N₄"], "model": "The clean cell has 292 atoms and is 11.5 × 11.5 Å in the plane. It repeats 12 Å of Al₀.₂₅Ga₀.₇₅N and 11 Å of amorphous Si₃N₄, with no vacuum. In the plane the Al₀.₂₅Ga₀.₇₅N has r²SCAN's lattice constant of GaN (a = 3.184 Å). About a quarter of each plane's cations are Al, at random, but its band edges are an ordered alloy's. The film is one small network of about 3.0 g/cm³, which stands in for the glass. 10% of its atoms are H, which its band edges and permittivity leave out. Interface 1 has ten Ga–N and three Al–N bonds to the film. Interface 2 has seven N–Si bonds to the film, with three threefold N atoms left unbonded to it. Both faces' bonding was chosen by counting electrons, to fill every bond and to offset the crystal's polarisation. In r²SCAN the highest filled level, which lies mostly on N in the film, is 0.5 eV over the channel's valence edge. The cell has one twofold N atom, five fourfold N atoms and one fivefold Si atom. The cell has the bonds of a model of Si₃N₄ on the polar faces of GaN. That is one of 48 networks that were annealed by switching bonds under a model of springs, with 21 H atoms on chosen sorts of site. The learned potential PET-MAD relaxed the lowest, and r²SCAN chose among eight for a low energy, a clean gap, a small field in the channel and a usual density. The cell was aged until 47 anneals and pushes with PET-MAD proposed nothing that r²SCAN put 0.01 eV lower. r²SCAN then relaxed its atoms and its period. A real interface has many local structures, and this is only one.", "method": "Plane-wave PAW DFT in our DFT code, with waves that fade out about a cutoff of 510 eV and end at 561, the one k-point (¼, ¼, ¼) and 0.01 eV of Gaussian smearing. The meta-GGA r²SCAN and the screened hybrid HSE06 each relaxed all the atoms, at a fixed lattice. The learned potential PET-MAD, which knows no charge, relaxed 86 starts near this site and proposed 28 forms. Rough neutral single points, and then the relaxed states' orbitals, suggested which charges could be stable with the Fermi level between about 0.0 and 4.0 eV on HSE06's scale below. No charge past ±4 was tried, nor past ±2 in a cell that differs from the clean one only by an O atom or an added H. r²SCAN relaxed the likeliest forms, and some that were built by rule, with the charge +3, +2, +1, 0, −1, −2, −3 or −4. In each charge that it held, it also relaxed any new form among the lowest two that another learned potential found from those forms and 32 or more distortions. That search had two rounds, whose starts and forms are counted together, repeats included. The second had more and other distortions, and handed up to twice as many forms to r²SCAN. HSE06 relaxed the lowest of them and further starts, with the charge +1, 0, −1 or −2. Each charge's lowest state was then solved again, in every functional, with a free spin and a search for lower electronic states. A charge counts only if it stays at the defect. Its periodic images are removed by this study's own solution of Komsa and Pasquarello's model, with a Gaussian charge and a fitted dipole between layers of calculated permittivity, lined up at the far atoms. As a check, HSE06 relaxed each state again in a cell of twice the area, without that search. A layer's band edges are calculated apart, in the same functional on a k-mesh, and lined up by the potential at its inner atoms. They are the bulk material's, and lack a thin layer's confinement, though a monolayer's are those of the lone sheet. A crystal's have r²SCAN's shift from spin–orbit coupling, which nothing else has, and a glass's lie in the tails of its bands. No energy has vibrations or temperature.", "known_errors": "Against 10 measured levels of dangling bonds at Si and SiC under SiO₂, HSE06 was 0.58 eV off on average (28% of the gap). That failed our check, as it did no better between like cases than predicting no change. On Si its +1/0 levels were on average 0.31 eV too low (28%), and its 0/−1 levels 0.13 eV too high (12%). On SiC those of a C adatom over a second-layer C, which may not be the measured centre, were 2.01 eV too high (62%). On the hollow site, which was tried afterwards, its +1/0 level was 0.43 eV too low (13%), and its 0/−1 level 0.92 eV too high (28%). Against 46 measured levels of main-group defects in bulk crystals, placed in the middle of such stacks' channels, HSE06 gave a value for 43, and was 0.13 eV off on average (7% of the gap). That missed our marks, but beat predicting no change between like cases. Against 24 measured levels of transition metals placed likewise, HSE06 was 0.18 eV off on average (13% of the gap). That passed our check. Against 9 measured levels in insulators, which are less surely assigned, HSE06 gave a value for 7, and was 0.54 eV off on average (8% of the insulator's calculated gap), mostly too low. That missed our marks, but beat predicting no change between like cases. Against 36 measured valence offsets at insulators, HSE06 was 0.73 eV off on average (36% of their size), mostly too low. That missed our marks, but beat predicting no change between like cases. HSE06's isotropic hyperfine couplings were a median of 22% from 9 measured ones. That missed our marks, but beat predicting no change between like cases. This stack's HSE06 barrier for holes from Al₀.₂₅Ga₀.₇₅N into amorphous Si₃N₄, at its (0001) face, is 0.83 eV (19% of the latter layer's calculated gap) under one laboratory's measurement. This stack's HSE06 barrier for electrons from Al₀.₂₅Ga₀.₇₅N into amorphous Si₃N₄, at its (0001) face, is 0.70 eV (94%) over one laboratory's measurement. At the nitride's K centre (a dangling bond on Si with three N behind it), HSE06 had the neutral's spin on that Si, as measured, at 6 of 6 sites, and the measured negative U at 2 of 6 sites (with no value at 1). The mean of its two levels was 1.22 eV too low (27% of the gap). This is no independent check. A 4×4 k-mesh moved r²SCAN's formation energies of seven defects by up to 0.03 eV (about 1%) in a stack on Si that is 12 Å wide, and a Si vacancy's by 0.18 eV (about 5%) in one of 11 Å. The search for forms had one round unless the method says two, and it can miss a lower one, above all in a glass. After one round, a harder search put some charge over 0.1 eV lower in r²SCAN in 18 of 70 random defects, by 0.55 eV on average (19% of those formation energies) and up to 1.3. After two, a third round did so in 8 of 50 others, by 0.47 eV on average (23% of those formation energies) and up to 1.0. A state with fewer than two unpaired electrons had our DFT code's light search for lower electronic states, and its standard one lowered none of 180 such states. In 139 defects, VASP's r²SCAN levels on the same structures differed by 0.02 eV on average (0.8% of the first layer's HSE06 gap).", "notes": ["In charge −1 the atoms ended in different forms in HSE06 and r²SCAN, so part of their difference is one of structure.", "In HSE06 the valence band of amorphous Si₃N₄ reaches into the gap of Al₀.₂₅Ga₀.₇₅N, to 0.40 eV, so a level or a Fermi level under that lies in that band."], "conventions": "Edges, levels and orbitals count from each functional's own valence edge of Al₀.₂₅Ga₀.₇₅N, where that layer comes nearest to the defect. A formation energy has the Fermi level there, and exchanges atoms with N₂ molecules. Atoms keep their numbers in the clean stack. The near atoms' places count from the defect's centre, with z across the layers. Each is at its periodic image nearest that, so a bond may cross the cell's edge. An IAO charge is an atom's charge in our DFT code's intrinsic atomic orbitals. A distortion includes any shift of whole layers against each other, which so small a cell can exaggerate.", "the_site_in_the_clean_stack_in_HSE06": {"atoms": [{"atom": "N63", "bonds_angstrom": ["Al 1.908", "Al 1.914", "Ga 1.951", "Ga 1.964"], "bond_angles_degrees": [106.3, 106.5, 109.1, 110.4, 111.1, 113.1], "iao_charge": -0.96}], "distances_between_its_neighbours_angstrom": [3.09, 3.14, 3.14, 3.19, 3.19, 3.19]}, "band_edges_eV": {"HSE06": {"Al₀.₂₅Ga₀.₇₅N": {"valence": 0.0, "conduction": 3.72}, "amorphous Si₃N₄": {"valence": 0.4, "conduction": 4.84}}, "HISS": {"Al₀.₂₅Ga₀.₇₅N": {"valence": 0.0, "conduction": 4.6}, "amorphous Si₃N₄": {"valence": 0.35, "conduction": 5.63}}, "TASK": {"Al₀.₂₅Ga₀.₇₅N": {"valence": 0.0, "conduction": 3.68}, "amorphous Si₃N₄": {"valence": 0.46, "conduction": 4.97}}, "r²SCAN": {"Al₀.₂₅Ga₀.₇₅N": {"valence": 0.0, "conduction": 2.9}, "amorphous Si₃N₄": {"valence": 0.49, "conduction": 4.05}}, "G₀W₀ from HSE06, in the bulk crystal, on HSE06's scale, with no like correction to the defect's levels": {"known_error": "G₀W₀'s edges aren't shown to be better than the hybrids'. It has no vertex terms or vibrations, its gap of Si is 1.41 eV, or 26% over the 1.12 measured at room temperature, and a start from r²SCAN made seven crystals' gaps 6 to 15% narrower.", "Al₀.₂₅Ga₀.₇₅N": {"valence": -0.83, "conduction": 3.66}}}, "lowest held charges as the Fermi level rises through the gap of Al₀.₂₅Ga₀.₇₅N": {"HSE06": ["+1", "0", "−1"], "HISS": ["+1", "0", "−1"], "TASK": ["+1", "0", "−1"], "r²SCAN": ["+1", "0"]}, "charge_transition_levels": [{"charges": "+1/0", "eV": {"HSE06": 3.38, "HISS": 3.92, "TASK": 2.98, "r²SCAN": 2.73}, "against Al₀.₂₅Ga₀.₇₅N": {"in the gap": ["HSE06", "HISS", "TASK", "r²SCAN"]}, "in_HSE06": {"both_charges_can_be_the_lowest": true, "mass_weighted_distortion_angstrom_root_u": 2.9, "from the edges of Al₀.₂₅Ga₀.₇₅N, eV": {"over_valence": 3.38, "under_conduction": 0.34}, "from the edges of amorphous Si₃N₄, eV": {"over_valence": 2.99, "under_conduction": 1.46}, "at the fixed atoms of charge +1": {"vertical_level_eV": 4.08, "relaxation_energy_eV": 0.7}, "at the fixed atoms of charge 0": {"vertical_level_eV": 2.58, "relaxation_energy_eV": 0.8}, "eV in a cell of twice the area": 3.38}}, {"charges": "0/−1", "eV": {"HSE06": 3.58, "HISS": 4.01, "TASK": 3.37, "r²SCAN": 3.06}, "against Al₀.₂₅Ga₀.₇₅N": {"in the gap": ["HSE06", "HISS", "TASK"], "over the conduction edge": ["r²SCAN"]}, "in_HSE06": {"both_charges_can_be_the_lowest": true, "mass_weighted_distortion_angstrom_root_u": 9.2, "note": "The two charges differ in their bonds, so the distortion and any relaxation energy include that rebonding, which may have a barrier.", "from the edges of Al₀.₂₅Ga₀.₇₅N, eV": {"over_valence": 3.58, "under_conduction": 0.14}, "from the edges of amorphous Si₃N₄, eV": {"over_valence": 3.18, "under_conduction": 1.26}, "at the fixed atoms of charge 0": {"vertical_level_eV": 4.3, "relaxation_energy_eV": 0.72}, "at the fixed atoms of charge −1": {"vertical_level_eV": 1.34, "relaxation_energy_eV": 2.24}, "eV in a cell of twice the area": 3.63}}], "U = E(q+1) + E(q−1) − 2E(q), in eV, by q": {"0": {"HSE06": 0.2, "HISS": 0.09, "TASK": 0.39, "r²SCAN": 0.33}}, "charge_states": [{"charge": "+1", "formation_energy_eV": {"HSE06": 1.62, "HISS": 1.57, "r²SCAN": 2.42}, "in_HSE06": {"net_spin_moment_mu_B": 0, "atoms": [{"atom": "Al88", "bonds_angstrom": {"N62": 1.845, "N103": 1.855, "N70": 1.857}, "bond_angles_degrees": [111.4, 113.6, 114.6], "iao_charge": 0.98, "iao_charge_in_the_clean_stack": 1.08}, {"atom": "Al81", "bonds_angstrom": {"N96": 1.854, "N65": 1.857, "N66": 1.858}, "bond_angles_degrees": [111.9, 112.6, 115.7], "iao_charge": 0.98, "iao_charge_in_the_clean_stack": 1.08}, {"atom": "Ga48", "bonds_angstrom": {"N36": 1.939, "N44": 1.949, "N43": 1.955}, "bond_angles_degrees": [105.1, 108.6, 109.5], "iao_charge": 0.6, "iao_charge_in_the_clean_stack": 0.84}, {"atom": "Ga89", "bonds_angstrom": {"N75": 1.928, "N104": 1.936, "N73": 1.938}, "bond_angles_degrees": [108.2, 108.3, 110.9], "iao_charge": 0.65, "iao_charge_in_the_clean_stack": 0.85}], "distances_across_the_defect_angstrom": {"Ga48–Ga89": 3.04, "Al81–Ga48": 3.16, "Al88–Ga48": 3.22, "Al81–Ga89": 3.32, "Al88–Ga89": 3.32, "Al88–Al81": 3.47}, "largest_move_of_a_host_atom_angstrom": {"within 5 Å": 0.16, "beyond": 0.06}, "localised_orbitals": [{"eV": 3.86, "spin": "both", "filling": 0.0, "share_on_the_near_atoms": 0.71, "largest_shares": {"Ga89": 0.2, "Ga48": 0.14, "N104": 0.06, "Al88": 0.05}}, {"eV": 4.04, "spin": "both", "filling": 0.0, "share_on_the_near_atoms": 0.51, "largest_shares": {"Al88": 0.14, "Ga48": 0.07, "Ga89": 0.06, "Al81": 0.04}}, {"eV": 4.13, "spin": "both", "filling": 0.0, "share_on_the_near_atoms": 0.66, "largest_shares": {"Al81": 0.16, "Ga48": 0.1, "Al88": 0.08, "Ga89": 0.07}}], "included_correction_for_periodic_images_eV": 0.11, "near_atoms_angstrom": {"Ga48": [-0.03, 0.07, -1.88], "Ga89": [-1.34, 1.32, 0.56], "Al81": [1.9, 0.59, 0.57], "Al88": [-0.52, -1.91, 0.61], "N96": [1.75, 0.53, 2.42], "N103": [-0.46, -1.77, 2.46], "Ga108": [-0.01, 0.04, 3.08], "N36": [1.74, 0.56, -2.52], "N65": [3.03, -0.72, -0.1], "N62": [0.81, -3.01, -0.03], "N104": [-1.33, 1.33, 2.49], "N43": [-0.49, -1.69, -2.6], "N70": [-2.22, -2.27, -0.05], "N66": [2.21, 2.32, -0.04], "N73": [-3.11, 0.79, -0.04], "N75": [-0.9, 3.09, -0.07], "N44": [-1.35, 1.29, -2.63]}}, "change of HSE06's formation energy in a cell of twice the area, eV": 0.0}, {"charge": "0", "formation_energy_eV": {"HSE06": 5.0, "HISS": 5.49, "r²SCAN": 5.15}, "in_HSE06": {"net_spin_moment_mu_B": 1, "atoms": [{"atom": "Al88", "bonds_angstrom": {"N103": 1.881, "N70": 1.881, "N62": 1.896}, "bond_angles_degrees": [107.4, 109.2, 112.0], "iao_charge": 0.92, "iao_charge_in_the_clean_stack": 1.08}, {"atom": "Al81", "bonds_angstrom": {"N65": 1.877, "N66": 1.883, "N96": 1.896}, "bond_angles_degrees": [107.9, 109.8, 113.8], "iao_charge": 0.92, "iao_charge_in_the_clean_stack": 1.08}, {"atom": "Ga48", "bonds_angstrom": {"N36": 1.965, "N43": 1.985, "N44": 2.002}, "bond_angles_degrees": [100.3, 107.4, 109.7], "iao_charge": 0.5, "iao_charge_in_the_clean_stack": 0.84}, {"atom": "Ga89", "bonds_angstrom": {"N104": 1.961, "N73": 1.967, "N75": 1.993}, "bond_angles_degrees": [105.1, 105.8, 110.1], "iao_charge": 0.53, "iao_charge_in_the_clean_stack": 0.85}], "distances_across_the_defect_angstrom": {"Al81–Ga48": 2.93, "Al88–Ga89": 3.07, "Al88–Ga48": 3.1, "Ga48–Ga89": 3.11, "Al81–Ga89": 3.23, "Al88–Al81": 3.28}, "largest_move_of_a_host_atom_angstrom": {"within 5 Å": 0.15, "beyond": 0.06}, "hirshfeld_spins": {"Ga89": 0.21, "Ga48": 0.17, "Al88": 0.08, "Al81": 0.07}, "hyperfine_couplings_MHz": [{"atom": "Ga89", "isotope": "Ga-69", "isotropic": 1486.5, "principal_values": [1433.8, 1438.2, 1587.6]}, {"atom": "Ga48", "isotope": "Ga-69", "isotropic": 1216.3, "principal_values": [1172.9, 1178.4, 1297.5]}, {"atom": "Al81", "isotope": "Al-27", "isotropic": 51.9, "principal_values": [45.9, 46.9, 63.0]}, {"atom": "N104", "isotope": "N-14", "isotropic": 36.0, "principal_values": [32.9, 33.2, 41.8]}], "localised_orbitals": [{"eV": 2.85, "spin": "up", "filling": 1.0, "share_on_the_near_atoms": 0.83, "largest_shares": {"Ga89": 0.21, "Ga48": 0.17, "Al88": 0.08, "Al81": 0.07}}, {"eV": 4.14, "spin": "down", "filling": 0.0, "share_on_the_near_atoms": 0.73, "largest_shares": {"Ga89": 0.19, "Ga48": 0.16, "Al88": 0.06, "N104": 0.06}}, {"eV": 4.33, "spin": "up", "filling": 0.0, "share_on_the_near_atoms": 0.39, "largest_shares": {"Al88": 0.08, "Al81": 0.06, "Ga89": 0.05, "Ga48": 0.04}}, {"eV": 4.57, "spin": "up", "filling": 0.0, "share_on_the_near_atoms": 0.65, "largest_shares": {"Al81": 0.11, "Al88": 0.11, "Ga48": 0.1, "Ga89": 0.07}}], "included_correction_for_periodic_images_eV": 0.0, "near_atoms_angstrom": {"Ga48": [0.11, 0.03, -1.85], "Ga89": [-1.35, 1.21, 0.64], "Al88": [-0.53, -1.75, 0.61], "Al81": [1.81, 0.55, 0.48], "N96": [1.72, 0.53, 2.38], "Ga108": [-0.04, 0.06, 3.07], "N62": [0.78, -2.98, -0.01], "N103": [-0.46, -1.77, 2.49], "N65": [3.06, -0.72, -0.11], "N43": [-0.47, -1.7, -2.62], "N44": [-1.3, 1.25, -2.6], "N75": [-0.92, 3.03, -0.03], "N70": [-2.21, -2.26, -0.05], "N66": [2.2, 2.3, -0.06], "N104": [-1.38, 1.38, 2.6], "N36": [1.83, 0.57, -2.63], "N73": [-3.15, 0.8, -0.02]}}, "change of HSE06's formation energy in a cell of twice the area, eV": -0.01, "higher_forms_without_the_electronic_search": {"r²SCAN": [{"eV_higher": 0.11, "net_spin_moment_mu_B": 1, "new_bonds_angstrom": {"Ga48–Ga89": 2.79}}]}}, {"charge": "−1", "formation_energy_eV": {"HSE06": 8.58, "HISS": 9.51, "r²SCAN": 8.21}, "in_HSE06": {"net_spin_moment_mu_B": 0, "atoms": [{"atom": "Al88", "bonds_angstrom": {"N62": 1.909, "N70": 1.919, "N43": 1.935, "N103": 1.985}, "bond_angles_degrees": [85.0, 85.6, 99.3, 101.8, 122.5, 167.5], "iao_charge": 1.01, "iao_charge_in_the_clean_stack": 1.08}, {"atom": "Al81", "bonds_angstrom": {"N96": 1.885, "N66": 1.891, "N65": 1.907}, "bond_angles_degrees": [108.0, 109.0, 110.2], "iao_charge": 0.87, "iao_charge_in_the_clean_stack": 1.08}, {"atom": "Ga48", "bonds_angstrom": {"N43": 1.871, "N36": 1.957, "N44": 1.966, "Ga28": 2.469}, "bond_angles_degrees": [89.6, 102.5, 108.1, 109.6, 120.8, 121.0], "iao_charge": 0.59, "iao_charge_in_the_clean_stack": 0.84}, {"atom": "Ga89", "bonds_angstrom": {"N75": 1.987, "N104": 1.998, "N73": 2.03}, "bond_angles_degrees": [102.0, 103.0, 104.5], "iao_charge": 0.48, "iao_charge_in_the_clean_stack": 0.85}, {"atom": "Ga28", "bonds_angstrom": {"N2": 2.008, "N10": 2.035, "N3": 2.127, "Ga48": 2.469}, "bond_angles_degrees": [85.1, 102.1, 108.5, 109.3, 121.5, 127.1], "iao_charge": 0.42, "iao_charge_in_the_clean_stack": 0.83}, {"atom": "N43", "bonds_angstrom": {"Ga48": 1.871, "Al88": 1.935, "Ga55": 1.936, "Ga47": 1.942}, "bond_angles_degrees": [94.6, 95.3, 110.4, 110.9, 111.8, 132.1], "iao_charge": -0.91, "iao_charge_in_the_clean_stack": -0.85}], "distances_across_the_defect_angstrom": {"Al81–Ga89": 2.92, "Al88–Ga89": 3.17, "Al88–Al81": 3.35, "Al88–Ga48": 3.48, "Ga48–Ga89": 3.54, "Al81–Ga48": 3.65}, "new_bonds_angstrom": {"Ga28–Ga48": 2.47, "N43–Al88": 1.94}, "broken_bonds_angstrom": {"Ga28–N43": 3.09}, "largest_move_of_a_host_atom_angstrom": {"within 5 Å": 1.14, "beyond": 0.3}, "localised_orbitals": [{"eV": 1.26, "spin": "both", "filling": 1.0, "share_on_the_near_atoms": 0.79, "largest_shares": {"Ga89": 0.24, "Al81": 0.15, "N104": 0.06, "Al88": 0.06}}, {"eV": 1.58, "spin": "both", "filling": 1.0, "share_on_the_near_atoms": 0.44, "largest_shares": {"Ga28": 0.25, "N43": 0.15, "Ga48": 0.13, "N3": 0.08}}, {"eV": 5.19, "spin": "both", "filling": 0.0, "share_on_the_near_atoms": 0.38, "largest_shares": {"Al81": 0.09, "Ga89": 0.08, "Si201": 0.04, "Al88": 0.04}}], "included_correction_for_periodic_images_eV": 0.08, "near_atoms_angstrom": {"Ga89": [-1.15, 1.18, 0.57], "Al81": [1.7, 0.56, 0.58], "Al88": [-0.53, -1.93, 0.42], "N43": [-0.46, -1.66, -1.49], "Ga48": [-0.07, -0.15, -2.53], "N103": [-0.47, -1.8, 2.4], "N65": [2.95, -0.73, -0.08], "Ga108": [-0.03, 0.0, 3.06], "N96": [1.75, 0.51, 2.46], "N73": [-3.05, 0.75, -0.01], "N66": [2.2, 2.27, -0.05], "N104": [-1.34, 1.33, 2.55], "N75": [-0.9, 3.05, -0.05], "N36": [1.75, 0.56, -2.62], "N62": [0.89, -3.18, 0.15], "N44": [-1.36, 1.31, -2.72], "N70": [-2.37, -2.38, 0.12], "Ga47": [0.85, -3.06, -1.8], "Ga55": [-2.26, -2.28, -1.83], "Ga28": [-0.47, -1.48, -4.57], "N3": [0.12, 0.27, -5.62], "N2": [0.76, -2.98, -5.11], "N10": [-2.26, -2.13, -5.29]}}, "change of HSE06's formation energy in a cell of twice the area, eV": 0.04, "higher_forms_without_the_electronic_search": {"HSE06": [{"eV_higher": 0.04, "net_spin_moment_mu_B": 0, "new_bonds_angstrom": {"Ga48–Al81": 2.71, "Al88–Ga89": 2.78}}], "r²SCAN": [{"eV_higher": 0.04, "net_spin_moment_mu_B": 0, "new_bonds_angstrom": {"Ga48–Al88": 2.71, "Al81–Ga89": 2.79}}, {"eV_higher": 0.32, "net_spin_moment_mu_B": 0, "new_bonds_angstrom": {"Ga48–Ga89": 2.6}}]}}], "charges_tried_and_not_held": {"HSE06": {"−2": "the charge or a change of bonds went elsewhere in the stack"}, "r²SCAN": {"+3": "a hole lay in the stack's own filled states, wholly or in part", "+2": "a hole lay in the stack's own filled states, wholly or in part", "−3": "the charge or a change of bonds went elsewhere in the stack", "−4": "the charge or a change of bonds went elsewhere in the stack"}}, "agreement_of_the_functionals": {"formation_energies_of_one_sign": "3 of 3"}, "run_times": ["r²SCAN relaxation in our DFT code, 34 runs (291 to 292 atoms): 58 to 1,235 s each on 16 vCPUs (AMD EPYC, Intel Xeon, Intel Xeon Platinum 8259CL).", "search of the defect's forms with the learned potential PET-MAD, 2 runs (291 atoms): 369 to 618 s each on 16 vCPUs (AMD EPYC).", "r²SCAN single point with a search for lower states in our DFT code, 4 runs (291 to 292 atoms): 137 to 864 s each on 16 vCPUs (AMD EPYC, Intel Xeon).", "r²SCAN rough single points on the proposed forms in our DFT code, 8 runs (291 atoms): 57 to 228 s each on 16 vCPUs (AMD EPYC, AMD EPYC 9755, Intel Xeon, Intel Xeon 6975P-C).", "relaxations with a learned potential, and not DFT, 6 runs (291 atoms): 6 to 14 s each on one shared H100.", "HSE06 relaxation in our DFT code, 4 runs (291 to 292 atoms): 340 to 503 s each on 16 vCPUs (AMD EPYC, Intel Xeon).", "HSE06 single point with a search for lower states in our DFT code (292 atoms): 37 s on one H200.", "HSE06 relaxation in our DFT code, 2 runs (291 atoms): 379 to 1,050 s each on 32 vCPUs (AMD EPYC).", "HSE06 single point with a search for lower states in our DFT code, 7 runs (291 atoms): 728 to 2,089 s each on 32 vCPUs (AMD EPYC, AMD EPYC 9755, Intel Xeon).", "HISS single point with a search for lower states in our DFT code, 3 runs (291 atoms): 845 to 1,072 s each on 32 vCPUs (AMD EPYC, AMD EPYC 9755).", "HISS single point with a search for lower states in our DFT code (292 atoms): 59 s on one H200.", "TASK single point with a search for lower states in our DFT code, 4 runs (291 to 292 atoms): 134 to 499 s each on 16 vCPUs (AMD EPYC, AMD EPYC 9755, Intel Xeon).", "HSE06 relaxation in our DFT code (584 atoms): 32 s on one H200.", "HSE06 relaxation in our DFT code, 3 runs (583 atoms): 40 to 76 s each on one H100."]}